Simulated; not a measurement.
{"material": "amorphous SiO₂/largely crystalline HfO₂ with an oxide layer of 50% La and 50% Ta", "family": "dipole layers between amorphous silica and largely crystalline hafnia", "design": {"dopant": "La", "codopant": "Ta", "share": 50}, "added_cations_1e14_per_cm2": {"La": 3.63, "Ta": 3.63}, "method": "Learned potentials made this structure. NEP89 quenched the two films, and PET-MAD relaxed them, and then, with every mass set to 25 u, melted the middle of the stack at 5000 K, held it at 3200 K for 4.5 ps, cooled it to 1400 K in 9 ps and then to 100 K, and relaxed it. r²SCAN at 500 eV (PAW, Γ point, dipole correction) then relaxed it for up to 12 steps, towards 0.12 eV/Å. Atoms tagged 0 stayed where the potentials put them, and those tagged 2 moved as one body. The undoped stacks' and crystalline oxides' values were calculated beforehand in the DFT code, with the same PAW files. A threshold shift is the vacuum step of a blank, which is the same stack with a layer of HfO₂, less this stack's.", "check_against_measurements": "This method missed its check: for six elements, differences between mean shifts were 0.32 V off, where 0.25 was allowed and predicting no change gives 0.44. That supports a large change's direction, and not its size. The other quantities are unchecked.", "limits": "There is no silicon channel, gate metal or fixed charge, and the layer was put at the interface by hand. The potentials have no explicit long-range electrostatics. PET-MAD's energies favour large dipoles more than r²SCAN's do, so it probably exaggerates differences between layers. The slab's free faces can set its gap. The melt's height is fixed by an assumed volume for each oxide, which the added thickness mostly repeats.", "note": "This is one small glass. Its step scatters from glass to glass by 0.6 to 1.2 V, depending on the layer, so only the mean of many is a prediction. A state's shares are as the DFT code divides it among the atoms, and another division would give other shares.", "zero_of_the_shifts": "The blank only adds HfO₂ to HfO₂, which should shift nothing, yet its vacuum step lies 0.26 ± 0.05 V from that of the stack with no layer, for an unknown cause. So the zero of these shifts is unsure by about that much, and those from the blank were mostly more negative than the measured ones.", "threshold_shift_of_all_cells_V": {"mean": -0.384, "standard_error": 0.066, "cells": 128, "mean_from_the_stack_with_no_layer": -0.119}, "r2SCAN": {"vacuum_step_hafnia_less_silica_eV": 0.042, "slab_gap_eV": 3.465, "highest_filled_state_shares": {"O": 0.96, "Si": 0.0, "Hf": 0.04, "La": 0.0, "Ta": 0.0}, "lowest_empty_state_shares": {"O": 0.36, "Si": 0.03, "Hf": 0.04, "La": 0.07, "Ta": 0.5}, "threshold_shift_V": -1.744, "largest_force_left_eV_per_angstrom": 0.075, "dopants": {"La": {"effective_coordination_number": 5.39, "oxygen_bond_angstrom": 2.418, "share_of_its_oxygens_on_Si": 0.35, "share_of_its_oxygens_on_Hf": 0.6}, "Ta": {"effective_coordination_number": 4.86, "oxygen_bond_angstrom": 1.926, "share_of_its_oxygens_on_Si": 0.33, "share_of_its_oxygens_on_Hf": 0.62}}, "Si_O_Si_bridges": 43, "oxygens_on_one_Si": 10, "O_O_bonds": 0}, "structure_from_the_learned_potentials": {"cell_angstrom": [10.5, 10.5, 29.0], "elements": "O O O O O Si Si Si Si O Si Si O O O O O O O O Si Si O O Si Si O O O O Si O O Si Si O O Si O O Si Si Si Si O Si O O O O O O Si Si O O O Si O O O O O Si O O O O O Si O O Hf O Hf Hf Hf Hf O O O O O O O O O O O Hf O O O O O O O O O O O O O O Hf Hf Hf O O O O O Hf Hf Hf O O O O O Hf Hf Hf Hf Hf Hf O Hf O Hf Hf O O O O O Hf Hf O O Hf O O O La O O O O O Ta Ta O Ta O O La O La O O La O O O O Ta O", "tags": "011010011110010011100101011000111100001111111011100001110000000000111001221111211121211221222121121212211212212121211212122122221122111121222112111111111111111111111111", "positions_angstrom": [[1.5, 6.109, 8.336], [9.751, 0.577, 13.948], [10.034, 9.714, 11.794], [9.453, 1.032, 5.01], [8.928, 7.232, 11.389], [4.208, 8.184, 6.015], [9.647, 2.476, 5.804], [8.942, 5.734, 10.775], [10.282, 8.138, 11.43], [4.09, 9.546, 10.479], [7.116, 4.08, 9.239], [3.072, 6.487, 8.203], [7.533, 4.379, 7.706], [9.516, 4.772, 11.97], [8.498, 3.562, 5.391], [2.8, 2.696, 7.329], [2.315, 1.635, 9.695], [0.966, 3.011, 11.643], [2.855, 7.821, 11.9], [9.347, 2.106, 7.368], [7.524, 4.675, 6.12], [0.33, 4.082, 12.676], [7.769, 8.031, 7.448], [3.434, 3.643, 11.085], [6.704, 9.218, 7.478], [0.153, 6.866, 8.703], [6.609, 6.762, 13.822], [3.265, 4.152, 5.244], [8.193, 6.123, 5.735], [9.105, 8.671, 5.208], [2.417, 2.363, 11.176], [5.637, 2.454, 11.904], [8.978, 0.526, 9.531], [7.806, 1.276, 10.406], [9.963, 10.041, 5.521], [0.976, 9.902, 5.002], [5.645, 8.907, 6.293], [2.952, 1.328, 8.193], [6.362, 0.588, 10.253], [2.873, 1.379, 12.384], [5.428, 6.358, 12.751], [4.023, 7.948, 10.824], [8.874, 10.395, 12.775], [5.062, 3.72, 11.122], [9.838, 5.685, 9.441], [2.338, 2.895, 5.772], [8.212, 1.125, 11.96], [3.716, 6.864, 9.658], [5.63, 4.949, 12.032], [3.351, 7.867, 7.368], [0.69, 3.065, 5.64], [9.98, 10.101, 7.143], [4.397, 5.188, 5.883], [5.173, 10.295, 9.538], [5.88, 9.031, 8.837], [7.873, 2.777, 9.829], [5.934, 4.643, 5.68], [2.359, 10.478, 5.617], [3.961, 5.355, 7.451], [3.424, 9.337, 5.195], [2.252, 0.192, 7.249], [2.692, 1.472, 5.022], [4.458, 0.77, 8.457], [8.807, 7.499, 6.341], [10.143, 7.243, 7.205], [4.354, 6.725, 5.268], [0.367, 8.01, 9.884], [7.509, 5.306, 10.227], [5.542, 3.864, 9.566], [9.003, 0.622, 7.925], [7.481, 0.161, 7.495], [0.624, 7.678, 12.746], [3.854, 4.97, 23.57], [5.004, 3.219, 23.994], [5.683, 8.39, 19.766], [4.25, 5.181, 20.142], [6.756, 2.632, 16.897], [7.346, 4.916, 19.135], [10.254, 3.228, 23.998], [2.925, 8.591, 14.482], [7.195, 4.727, 16.928], [2.719, 3.751, 15.769], [2.562, 3.226, 23.945], [6.903, 0.786, 17.889], [5.324, 4.97, 22.181], [0.61, 3.164, 20.29], [5.859, 3.669, 14.937], [5.323, 8.472, 22.178], [10.25, 10.227, 23.993], [8.329, 9.7, 17.836], [7.808, 10.226, 23.944], [7.85, 8.475, 21.986], [5.325, 1.473, 22.176], [8.093, 2.329, 15.408], [2.559, 10.223, 23.941], [4.113, 9.129, 18.6], [1.202, 6.817, 20.253], [2.603, 1.478, 21.986], [9.77, 8.258, 17.881], [2.601, 8.477, 21.981], [9.069, 0.541, 19.501], [5.001, 10.222, 23.991], [4.998, 6.72, 23.993], [9.708, 0.507, 16.926], [0.448, 1.28, 19.685], [1.189, 10.228, 22.468], [2.836, 1.973, 16.772], [7.852, 4.974, 21.989], [10.25, 6.724, 23.994], [0.49, 8.81, 15.356], [7.807, 6.728, 23.944], [6.315, 10.255, 20.362], [6.442, 3.222, 22.469], [7.284, 1.5, 19.837], [1.192, 3.228, 22.47], [2.024, 8.15, 17.621], [6.394, 6.511, 20.367], [7.854, 1.478, 21.988], [7.015, 8.351, 18.414], [7.811, 3.226, 23.945], [0.916, 4.686, 15.617], [3.852, 8.471, 23.567], [9.102, 8.475, 23.572], [0.674, 5.057, 19.395], [6.438, 6.722, 22.469], [9.105, 4.974, 23.573], [2.558, 6.727, 23.937], [3.857, 1.472, 23.569], [1.338, 10.084, 20.301], [3.645, 8.924, 16.548], [6.44, 10.223, 22.468], [0.073, 8.477, 22.182], [5.622, 10.171, 14.277], [6.307, 3.346, 20.353], [5.288, 5.219, 18.474], [9.208, 5.369, 19.299], [9.106, 1.477, 23.573], [2.352, 8.385, 19.689], [0.075, 1.481, 22.182], [2.603, 4.972, 21.984], [1.187, 6.726, 22.465], [1.407, 5.138, 13.311], [7.898, 2.98, 18.552], [0.073, 4.976, 22.18], [4.902, 1.818, 13.842], [1.734, 1.437, 18.257], [7.808, 9.144, 15.936], [9.873, 6.142, 15.466], [4.064, 6.168, 13.624], [2.722, 4.528, 19.204], [6.619, 8.701, 14.651], [0.353, 7.503, 16.597], [7.885, 9.229, 13.224], [2.301, 6.999, 13.593], [5.376, 7.536, 11.641], [10.222, 3.53, 14.101], [1.525, 10.26, 13.64], [0.873, 5.628, 17.486], [8.008, 4.78, 14.734], [2.109, 6.434, 15.47], [3.609, 0.297, 16.023], [4.568, 5.16, 16.305], [1.386, 1.436, 15.254], [4.743, 2.621, 17.119], [5.23, 7.9, 15.915], [10.465, 3.24, 16.675], [9.97, 1.733, 15.636], [3.903, 7.13, 20.121]]}, "structure_after_r2SCAN": {"cell_angstrom": [10.5, 10.5, 29.0], "elements": "O O O O O Si Si Si Si O Si Si O O O O O O O O Si Si O O Si Si O O O O Si O O Si Si O O Si O O Si Si Si Si O Si O O O O O O Si Si O O O Si O O O O O Si O O O O O Si O O Hf O Hf Hf Hf Hf O O O O O O O O O O O Hf O O O O O O O O O O O O O O Hf Hf Hf O O O O O Hf Hf Hf O O O O O Hf Hf Hf Hf Hf Hf O Hf O Hf Hf O O O O O Hf Hf O O Hf O O O La O O O O O Ta Ta O Ta O O La O La O O La O O O O Ta O", "tags": "011010011110010011100101011000111100001111111011100001110000000000111001221111211121211221222121121212211212212121211212122122221122111121222112111111111111111111111111", "positions_angstrom": [[1.5, 6.109, 8.336], [9.412, 0.4, 14.004], [9.805, 9.666, 11.782], [9.453, 1.032, 5.01], [8.686, 7.269, 11.196], [4.208, 8.184, 6.015], [9.647, 2.476, 5.804], [8.748, 5.753, 10.65], [10.058, 8.122, 11.32], [4.051, 9.54, 10.465], [6.974, 4.058, 9.189], [3.072, 6.487, 8.203], [7.533, 4.379, 7.706], [9.234, 4.771, 11.858], [8.498, 3.562, 5.391], [2.8, 2.696, 7.329], [2.195, 1.57, 9.623], [0.671, 3.014, 11.381], [2.642, 7.827, 11.785], [9.347, 2.106, 7.368], [7.524, 4.675, 6.12], [0.036, 4.001, 12.499], [7.769, 8.031, 7.448], [3.188, 3.646, 10.922], [6.704, 9.218, 7.478], [0.126, 6.836, 8.691], [6.342, 6.56, 13.785], [3.265, 4.152, 5.244], [8.193, 6.123, 5.735], [9.105, 8.671, 5.208], [2.157, 2.373, 11.057], [5.288, 2.312, 11.703], [8.979, 0.578, 9.53], [7.766, 1.286, 10.386], [9.963, 10.041, 5.521], [0.976, 9.902, 5.002], [5.645, 8.907, 6.293], [2.952, 1.328, 8.193], [6.375, 0.519, 10.209], [2.505, 1.412, 12.312], [5.205, 6.216, 12.658], [3.899, 7.954, 10.823], [8.599, 10.31, 12.748], [4.821, 3.636, 10.966], [9.758, 5.668, 9.393], [2.338, 2.895, 5.772], [8.107, 1.141, 11.953], [3.707, 6.85, 9.649], [5.441, 4.848, 11.873], [3.351, 7.867, 7.368], [0.69, 3.065, 5.64], [9.98, 10.101, 7.143], [4.397, 5.188, 5.883], [5.152, 10.264, 9.529], [5.85, 9.004, 8.812], [7.755, 2.798, 9.836], [5.934, 4.643, 5.68], [2.359, 10.478, 5.617], [3.961, 5.355, 7.451], [3.424, 9.337, 5.195], [2.252, 0.192, 7.249], [2.692, 1.472, 5.022], [4.458, 0.77, 8.457], [8.807, 7.499, 6.341], [10.143, 7.243, 7.205], [4.354, 6.725, 5.268], [0.245, 8.027, 9.822], [7.315, 5.35, 10.098], [5.394, 3.795, 9.435], [9.003, 0.622, 7.925], [7.481, 0.161, 7.495], [0.377, 7.538, 12.579], [3.097, 4.73, 23.244], [4.247, 2.979, 23.669], [5.072, 8.141, 19.504], [3.668, 4.882, 19.78], [6.365, 2.473, 16.692], [6.801, 4.735, 18.94], [9.497, 2.988, 23.673], [2.553, 8.463, 14.338], [6.774, 4.547, 16.738], [2.361, 3.588, 15.565], [1.805, 2.986, 23.62], [6.386, 0.605, 17.593], [4.567, 4.73, 21.855], [-0.074, 2.888, 19.905], [5.547, 3.454, 14.714], [4.566, 8.232, 21.852], [9.493, 9.987, 23.668], [7.776, 9.503, 17.724], [7.051, 9.986, 23.618], [7.093, 8.236, 21.661], [4.568, 1.233, 21.85], [7.786, 2.137, 15.284], [1.802, 9.983, 23.615], [3.553, 8.931, 18.389], [0.569, 6.568, 19.929], [1.846, 1.238, 21.66], [9.225, 8.092, 17.568], [1.844, 8.237, 21.656], [8.33, 0.219, 19.385], [4.244, 9.982, 23.665], [4.242, 6.48, 23.668], [9.438, 0.508, 17.16], [-0.203, 1.012, 19.198], [0.432, 9.988, 22.142], [2.5, 1.863, 16.677], [7.095, 4.734, 21.663], [9.493, 6.484, 23.669], [0.064, 8.692, 15.106], [7.05, 6.489, 23.618], [5.585, 10.037, 20.051], [5.686, 2.982, 22.143], [6.586, 1.267, 19.582], [0.435, 2.989, 22.144], [1.51, 8.032, 17.345], [5.787, 6.278, 20.08], [7.097, 1.238, 21.662], [6.463, 8.153, 18.178], [7.054, 2.986, 23.62], [0.605, 4.562, 15.404], [3.095, 8.231, 23.241], [8.345, 8.235, 23.246], [0.102, 4.793, 19.064], [5.681, 6.482, 22.144], [8.348, 4.734, 23.247], [1.801, 6.487, 23.611], [3.1, 1.232, 23.244], [0.611, 9.828, 19.945], [3.22, 8.805, 16.369], [5.683, 9.983, 22.143], [-0.684, 8.237, 21.856], [5.175, 9.971, 13.967], [5.524, 3.15, 20.021], [4.76, 5.131, 18.156], [8.66, 5.213, 18.978], [8.349, 1.237, 23.247], [1.726, 8.141, 19.443], [-0.682, 1.241, 21.856], [1.846, 4.732, 21.658], [0.43, 6.486, 22.14], [1.15, 5.017, 13.115], [7.388, 2.78, 18.433], [-0.684, 4.736, 21.854], [4.539, 1.656, 13.672], [1.418, 1.242, 18.116], [7.347, 9.227, 15.734], [9.52, 6.004, 15.15], [3.79, 6.026, 13.436], [2.16, 4.201, 18.829], [6.238, 8.593, 14.459], [-0.112, 7.379, 16.345], [7.547, 9.16, 13.051], [2.021, 6.872, 13.413], [5.21, 7.505, 11.683], [9.948, 3.381, 13.894], [1.217, 10.186, 13.598], [0.415, 5.537, 17.22], [7.731, 4.569, 14.556], [1.807, 6.286, 15.266], [3.211, 0.182, 15.813], [4.246, 5.034, 15.992], [0.987, 1.322, 15.223], [4.382, 2.51, 16.956], [4.833, 7.825, 15.711], [10.044, 3.194, 16.511], [9.62, 1.566, 15.657], [3.284, 6.851, 19.821]]}, "run_times": ["melt and quench of 2 cells with the learned potential PET-MAD, 64 runs (168 atoms): 2,310 to 6,753 s each on 4 vCPUs (AMD EPYC, Intel Xeon).", "r²SCAN relaxation, 128 runs (168 atoms): 128 to 709 s each on 16 vCPUs (AMD EPYC, Intel Xeon).", "HSE06 single point, 4 runs (168 atoms): 451 to 754 s each on 16 vCPUs (AMD EPYC)."]}